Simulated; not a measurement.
{"formula": "V5Si3", "space_group": "I4/mcm", "property": "relaxed structure and ground state", "method": {"name": "r²SCAN-L", "program": "VASP 6.6.1", "in_general": "The crystal is relaxed with density functional theory in VASP, a plane-wave PAW code, using r²SCAN-L, a meta-GGA functional that takes the density's Laplacian in place of the orbitals' kinetic energy, with spin. DFT starts from a learned potential's guess (PET-MAD or PET-OMat) where that lies near the starting structure, and from the starting structure too where the guess goes far. A few collinear magnetic orders are tried wherever a moment survives, and the relaxation keeps the starting symmetry unless such an order lowers it. All this is at 0 K, for perfectly ordered crystals, without zero-point energy, spin–orbit coupling, a Hubbard U or long-range dispersion forces. VASP gives the energies, forces and stresses, and our own optimiser moves the atoms and the cell, with the stress corrected for the finite cutoff. With moments it converges badly in VASP at these settings. In our tests on 16 small magnets a tenth of its runs failed, and only four crystals had a result after four or more hours on 16 CPUs. Four elements that it doesn't take here converged in it to energies that seem too low by over 0.1 eV per atom, and a compound could do the same.", "caveats": ["In our tests this functional took one or more elements, which it isn't run on, to energies that seem too low by over 0.1 eV per atom. A compound could do the same."]}, "structure": {"cell": {"a": 9.357, "c": 4.706}, "sites": [["V", "4b", 0, 0.5, 0.25], ["V", "16k", 0.0746, 0.2246, 0], ["Si", "4a", 0, 0, 0.25], ["Si", "8h", 0.1658, 0.6658, 0]], "relaxed_in": "r²SCAN-L", "starting_structure": "a measured one from the Crystallography Open Database", "before_relaxation": {"space_group": "I4/mcm", "cell": {"a": 9.429, "c": 4.756}, "sites": [["V", "4b", 0, 0.5, 0.25], ["V", "16k", 0.074, 0.223, 0], ["Si", "4a", 0, 0, 0.25], ["Si", "8h", 0.17, 0.67, 0]]}}, "values": {"volume_Å3_per_atom": 12.88, "density_g_per_cm3": 5.46, "formation_energy_eV_per_atom": -0.542, "band_gap_eV": 0.0, "magnetic_order": "none"}, "measured": ["Measured at an unlisted temperature: a = 9.429 Å and c = 4.756 Å (Acta Chemica Scandinavica 9, 1107, 1955; COD 1539602). The relaxed volume is 2.6% smaller. In the measured cell, the relaxed fractional coordinates put every atom within 0.06 Å of its measured place."], "notes_on_the_results": {"notes": ["Relaxed V₅Si₃: space group I4/mcm, 16 atoms in the primitive cell, 12.88 Å³ per atom, 5.46 g/cm³", "Neighbours: V1 has 10 V (2 at 2.35 and 8 at 2.92 Å) and 4 Si at 2.49 Å. V2 has 6 Si at 2.47 to 2.71 Å and 9 V at 2.66 to 3.13 Å. Si1 has 2 Si at 2.35 Å and 8 V at 2.51 Å. Si2 has 10 V (2 at 2.47, 4 at 2.49 and 4 at 2.71 Å).", "Formation energy: −0.542 eV per atom, from bcc V (space group Im-3m) and Si (space group Fd-3m).", "Magnetism: no moments. No lower state came from starting with parallel or opposed spins.", "Band gap (r²SCAN-L): none, so it is a metal. The density of states at the Fermi level, averaged over about 0.1 eV, is 0.62 per eV per atom."]}, "run_times": {"this_calculation": ["VASP, r²SCAN-L single point, 2 runs (16 atoms, light settings): 5.9 min (160 k-points) and 9.7 min (24 k-points, spin-polarised) on 4 vCPUs (AMD EPYC).", "VASP, r²SCAN-L single point, 14 runs: from 2.9 min (16 atoms, 160 k-points, spin-polarised, light settings) to 39 min (32 atoms, 80 k-points, spin-polarised, light settings) on 16 vCPUs, summing to 2.6 h.", "The learned potential PET-OMat, finite-difference Hessian to precondition DFT's relaxation (16 atoms): 9 s on 4 vCPUs (Intel Xeon).", "VASP, r²SCAN-L relaxation (16 atoms, 160 k-points, 3 steps): 8.1 min on 16 vCPUs (AMD EPYC).", "VASP, r²SCAN-L single point with band energies (16 atoms, 320 k-points, bands at 82 k-points): 4.5 min on 16 vCPUs (Intel Xeon).", "Together these used 46 vCPU-hours."]}}